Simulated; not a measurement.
{"material": "amorphous SiO₂/largely crystalline HfO₂ with an oxide layer of 75% Ho and 25% Ge", "family": "dipole layers between amorphous silica and largely crystalline hafnia", "design": {"dopant": "Ho", "codopant": "Ge", "share": 25}, "added_cations_1e14_per_cm2": {"Ge": 1.81, "Ho": 5.44}, "method": "Learned potentials made this structure. NEP89 quenched the two films, and PET-MAD relaxed them, and then, with every mass set to 25 u, melted the middle of the stack at 5000 K, held it at 3200 K for 4.5 ps, cooled it to 1400 K in 9 ps and then to 100 K, and relaxed it. r²SCAN in our DFT code at 500 eV (PAW, Γ point, dipole correction) then relaxed it for up to 12 steps, towards 0.12 eV/Å. Atoms tagged 0 stayed where the potentials put them, and those tagged 2 moved as one body. The undoped stacks' and crystalline oxides' values were calculated beforehand in our DFT code, with the same PAW files. A threshold shift is the vacuum step of a blank, which is the same stack with a layer of HfO₂, less this stack's. The learned potential is poor for open 4f shells, so it melted Y in place of Ho, and only the DFT relaxation tells the two apart. There Ho is trivalent, with its 4f electrons held in the core, so their levels are left out of the gap.", "check_against_measurements": "This method missed its check: for six elements, differences between mean shifts were 0.32 V off, where 0.25 was allowed and predicting no change gives 0.44. That supports a large change's direction, and not its size. The other quantities are unchecked. No measured shift was compared for Ge. No measured shift was compared for Ho.", "limits": "There is no silicon channel, gate metal or fixed charge, and the layer was put at the interface by hand. The potentials have no explicit long-range electrostatics. PET-MAD's energies favour large dipoles more than r²SCAN's do, so it probably exaggerates differences between layers. The slab's free faces can set its gap. The melt's height is fixed by an assumed volume for each oxide, which the added thickness mostly repeats.", "note": "This is one small glass. Its step scatters from glass to glass by 0.6 to 1.2 V, depending on the layer, so only the mean of many is a prediction. A state's shares are as our DFT code divides it among the atoms, and another division would give other shares.", "caution": "Some of these results are doubtful; see the notes after them.", "zero_of_the_shifts": "The blank only adds HfO₂ to HfO₂, which should shift nothing, yet its vacuum step lies 0.26 ± 0.05 V from that of the stack with no layer, for an unknown cause. So the zero of these shifts is unsure by about that much, and those from the blank were mostly more negative than the measured ones.", "threshold_shift_of_all_cells_V": {"mean": -0.332, "standard_error": 0.077, "cells": 127, "mean_from_the_stack_with_no_layer": -0.067}, "r2SCAN": {"vacuum_step_hafnia_less_silica_eV": 0.41, "slab_gap_eV": 1.683, "highest_filled_state_shares": {"O": 0.95, "Si": 0.0, "Hf": 0.05, "Ho": 0.0, "Ge": 0.0}, "lowest_empty_state_shares": {"O": 0.44, "Si": 0.56, "Hf": 0.0, "Ho": 0.0, "Ge": 0.0}, "threshold_shift_V": -1.206, "largest_force_left_eV_per_angstrom": 0.163, "dopants": {"Ge": {"effective_coordination_number": 3.99, "oxygen_bond_angstrom": 1.742, "share_of_its_oxygens_on_Si": 0.25, "share_of_its_oxygens_on_Hf": 0.5}, "Ho": {"effective_coordination_number": 5.68, "oxygen_bond_angstrom": 2.273, "share_of_its_oxygens_on_Si": 0.35, "share_of_its_oxygens_on_Hf": 0.65}}, "Si_O_Si_bridges": 43, "oxygens_on_one_Si": 10, "O_O_bonds": 0}, "structure_from_the_learned_potentials": {"cell_angstrom": [10.5, 10.5, 29.0], "elements": "O Si O O Si O O O Si O O O Si Si O O Si O O Si Si Si O O O O O O O Si Si O O Si O Si Si O Si O O O O O O O Si O O Si O Si O Si O Si O O O Si O O O Si O O Si Si O O O O O O Hf O O Hf O Hf O Hf O O Hf O O O O O O Hf O O Hf Hf O O Hf O Hf O O O O O O Hf Hf Hf O Hf O Hf Hf O Hf O O O O Hf O O O Hf Hf O O Hf O O O Hf O O Hf O O O Hf O O O O Ho O Ho O Ho O O Ho Ho Ge O O O O Ho O O O O Ge", "tags": "111010011110011110000000011011011100110100001000111110100110100100001011222122221211212122112121111122112111112221121122112212211222121112221221111111111111111111111", "positions_angstrom": [[0.466, 8.763, 12.637], [9.891, 9.666, 11.934], [6.01, 6.203, 9.034], [5.727, 4.44, 7.274], [5.307, 9.377, 13.659], [9.86, 3.636, 5.874], [4.069, 10.345, 7.613], [7.668, 7.902, 10.562], [0.89, 1.65, 11.664], [6.806, 3.755, 9.553], [6.055, 8.127, 12.808], [3.89, 1.062, 5.271], [5.192, 7.603, 6.059], [5.029, 3.457, 13.285], [0.947, 5.103, 10.089], [3.256, 5.711, 9.015], [1.72, 6.24, 9.233], [2.062, 2.992, 5.623], [9.553, 6.292, 6.032], [6.739, 4.906, 8.432], [4.602, 10.347, 6.068], [10.162, 10.208, 6.5], [0.714, 2.523, 7.811], [4.682, 3.587, 5.186], [3.867, 2.398, 7.529], [4.084, 8.716, 14.384], [2.307, 1.272, 12.289], [0.279, 1.008, 5.703], [8.952, 2.286, 9.165], [8.547, 8.666, 9.384], [3.622, 2.554, 5.91], [0.141, 5.662, 12.531], [6.296, 2.835, 14.125], [7.579, 7.993, 12.196], [6.201, 0.14, 6.235], [4.479, 6.776, 8.902], [3.092, 8.177, 11.028], [0.866, 1.411, 10.064], [4.22, 1.172, 8.555], [3.183, 9.776, 11.274], [7.399, 4.626, 5.298], [4.439, 8.884, 5.361], [8.222, 4.952, 7.746], [5.248, 6.187, 5.264], [4.26, 1.229, 10.083], [1.017, 6.368, 7.74], [5.783, 4.693, 5.682], [9.318, 7.638, 8.368], [3.107, 7.288, 12.385], [0.05, 4.594, 11.327], [5.108, 0.107, 12.601], [3.821, 0.829, 11.761], [10.17, 0.752, 12.289], [8.778, 4.847, 6.199], [7.667, 2.133, 11.423], [7.301, 9.563, 6.738], [8.658, 9.953, 5.959], [0.563, 3.194, 11.99], [6.466, 10.001, 14.598], [10.303, 7.266, 7.124], [4.451, 2.372, 12.246], [10.142, 0.188, 8.055], [4.367, 7.405, 7.429], [8.103, 3.124, 10.294], [7.586, 9.566, 8.341], [0.325, 8.695, 6.47], [10.347, 1.604, 8.822], [0.586, 2.57, 6.195], [9.035, 4.363, 10.813], [6.732, 8.081, 6.336], [9.605, 9.501, 10.319], [4.394, 7.864, 10.073], [8.687, 9.494, 21.799], [5.187, 6.771, 21.998], [1.688, 8.245, 23.384], [6.532, 1.604, 16.949], [3.429, 1.849, 23.808], [10.434, 0.408, 22.278], [5.18, 4.241, 21.802], [10.434, 5.657, 22.285], [5.371, 4.899, 12.69], [5.19, 8.244, 23.389], [6.362, 6.054, 15.798], [3.038, 1.31, 16.027], [6.935, 0.407, 22.285], [3.418, 5.426, 20.126], [6.933, 1.846, 23.813], [8.901, 4.409, 14.528], [10.437, 9.54, 23.751], [1.685, 6.77, 21.996], [8.351, 9.419, 12.562], [10.284, 1.658, 18.439], [1.684, 1.521, 21.992], [10.42, 0.393, 20.145], [8.681, 2.993, 23.389], [1.783, 9.495, 19.679], [8.442, 8.519, 16.542], [5.242, 6.652, 18.382], [8.72, 9.464, 19.685], [7.363, 8.109, 19.336], [1.682, 2.993, 23.385], [6.94, 9.54, 23.761], [8.526, 1.324, 14.973], [1.562, 0.333, 18.235], [3.437, 7.101, 23.808], [6.918, 0.234, 20.095], [6.837, 4.033, 18.173], [6.927, 1.908, 18.847], [2.978, 3.314, 16.123], [9.975, 2.763, 15.331], [10.434, 1.846, 23.809], [3.435, 5.658, 22.283], [8.686, 6.771, 21.997], [7.439, 10.343, 16.36], [5.195, 4.551, 19.472], [8.684, 1.524, 21.996], [1.601, 4.705, 19.559], [1.467, 6.02, 18.025], [3.439, 9.543, 23.76], [10.438, 7.098, 23.812], [1.437, 9.112, 15.984], [8.532, 4.723, 19.37], [5.192, 9.491, 21.803], [5.185, 1.52, 21.999], [8.65, 6.08, 17.821], [8.688, 8.244, 23.386], [6.934, 5.656, 22.286], [9.208, 3.205, 17.021], [1.247, 3.675, 15.408], [3.434, 0.407, 22.282], [6.925, 4.289, 23.763], [1.691, 9.492, 21.798], [3.048, 8.254, 18.711], [5.181, 2.995, 23.388], [6.904, 5.43, 20.23], [10.336, 5.381, 20.137], [6.985, 7.278, 17.376], [8.676, 4.243, 21.805], [6.939, 7.097, 23.814], [1.682, 4.242, 21.802], [3.37, 6.543, 17.558], [10.427, 4.289, 23.759], [3.43, 4.292, 23.76], [0.28, 1.201, 16.377], [6.046, 9.207, 17.346], [10.332, 7.411, 17.133], [10.431, 8.494, 19.091], [7.096, 3.879, 15.98], [8.754, 2.697, 19.469], [4.818, 6.398, 14.084], [3.482, 10.42, 20.202], [8.614, 0.334, 18.098], [1.84, 7.927, 14.105], [7.317, 1.14, 13.195], [9.502, 5.923, 13.841], [8.185, 6.762, 13.028], [3.747, 4.438, 17.682], [10.464, 6.823, 14.966], [4.062, 3.884, 14.602], [5.177, 9.045, 19.511], [3.153, 6.559, 15.616], [1.833, 7.66, 10.039], [1.205, 3.043, 18.663], [5.233, 2.61, 19.545], [1.757, 0.227, 16.49]]}, "structure_after_r2SCAN": {"cell_angstrom": [10.5, 10.5, 29.0], "elements": "O Si O O Si O O O Si O O O Si Si O O Si O O Si Si Si O O O O O O O Si Si O O Si O Si Si O Si O O O O O O O Si O O Si O Si O Si O Si O O O Si O O O Si O O Si Si O O O O O O Hf O O Hf O Hf O Hf O O Hf O O O O O O Hf O O Hf Hf O O Hf O Hf O O O O O O Hf Hf Hf O Hf O Hf Hf O Hf O O O O Hf O O O Hf Hf O O Hf O O O Hf O O Hf O O O Hf O O O O Ho O Ho O Ho O O Ho Ho Ge O O O O Ho O O O O Ge", "tags": "111010011110011110000000011011011100110100001000111110100110100100001011222122221211212122112121111122112111112221121122112212211222121112221221111111111111111111111", "positions_angstrom": [[0.247, 8.705, 12.568], [9.718, 9.702, 11.938], [6.005, 6.202, 9.034], [5.727, 4.44, 7.274], [5.125, 9.267, 13.48], [9.86, 3.636, 5.874], [4.069, 10.345, 7.613], [7.592, 7.902, 10.488], [0.831, 1.644, 11.667], [6.799, 3.733, 9.533], [5.935, 8.013, 12.734], [3.89, 1.062, 5.271], [5.192, 7.603, 6.059], [4.788, 3.527, 13.176], [0.969, 5.021, 10.046], [3.262, 5.701, 9.0], [1.714, 6.186, 9.208], [2.062, 2.992, 5.623], [9.553, 6.292, 6.032], [6.739, 4.906, 8.432], [4.602, 10.347, 6.068], [10.162, 10.208, 6.5], [0.714, 2.523, 7.811], [4.682, 3.587, 5.186], [3.867, 2.398, 7.529], [3.886, 8.677, 14.232], [2.283, 1.341, 12.265], [0.279, 1.008, 5.703], [8.946, 2.299, 9.102], [8.526, 8.668, 9.375], [3.622, 2.554, 5.91], [0.116, 5.691, 12.446], [6.189, 3.173, 13.954], [7.463, 8.002, 12.119], [6.201, 0.14, 6.235], [4.479, 6.776, 8.902], [2.942, 8.198, 10.922], [0.837, 1.414, 10.07], [4.22, 1.172, 8.555], [2.888, 9.815, 11.078], [7.399, 4.626, 5.298], [4.439, 8.884, 5.361], [8.222, 4.952, 7.746], [5.248, 6.187, 5.264], [4.207, 1.257, 10.073], [1.017, 6.368, 7.74], [5.783, 4.693, 5.682], [9.318, 7.638, 8.368], [2.946, 7.333, 12.277], [0.031, 4.586, 11.284], [4.957, -0.162, 12.26], [3.688, 0.735, 11.657], [10.158, 0.739, 12.321], [8.778, 4.847, 6.199], [7.741, 2.079, 11.378], [7.301, 9.563, 6.738], [8.658, 9.953, 5.959], [0.477, 3.184, 11.986], [6.166, 10.064, 14.384], [10.303, 7.266, 7.124], [4.556, 2.14, 12.343], [10.142, 0.188, 8.055], [4.367, 7.405, 7.429], [8.111, 3.108, 10.26], [7.586, 9.566, 8.341], [0.325, 8.695, 6.47], [10.347, 1.604, 8.822], [0.586, 2.57, 6.195], [9.019, 4.374, 10.749], [6.732, 8.081, 6.336], [9.513, 9.567, 10.305], [4.304, 7.902, 10.032], [8.244, 9.669, 21.497], [4.744, 6.946, 21.696], [1.245, 8.42, 23.082], [6.214, 1.735, 16.633], [2.986, 2.024, 23.506], [9.991, 0.584, 21.976], [4.738, 4.416, 21.499], [9.991, 5.832, 21.983], [4.857, 4.904, 12.388], [4.746, 8.419, 23.086], [6.069, 6.167, 15.531], [2.761, 1.368, 15.891], [6.492, 0.582, 21.983], [2.992, 5.583, 19.826], [6.49, 2.022, 23.511], [8.724, 4.457, 14.295], [9.994, 9.715, 23.449], [1.242, 6.945, 21.694], [8.16, 9.458, 12.492], [9.914, 1.778, 18.111], [1.241, 1.696, 21.69], [9.994, 0.541, 19.856], [8.238, 3.168, 23.087], [1.386, 9.609, 19.412], [8.109, 8.622, 16.324], [4.856, 6.763, 18.088], [8.322, 9.607, 19.41], [6.965, 8.237, 19.081], [1.239, 3.168, 23.083], [6.498, 9.715, 23.459], [8.168, 1.29, 14.656], [1.157, 0.453, 17.982], [2.994, 7.276, 23.506], [6.493, 0.373, 19.786], [6.482, 4.144, 17.934], [6.544, 2.05, 18.533], [2.632, 3.357, 15.95], [9.664, 2.683, 14.953], [9.991, 2.021, 23.507], [2.992, 5.832, 21.981], [8.243, 6.946, 21.695], [7.15, 10.468, 16.105], [4.779, 4.67, 19.197], [8.241, 1.699, 21.694], [1.192, 4.809, 19.282], [1.072, 6.138, 17.768], [2.996, 9.718, 23.457], [9.996, 7.273, 23.51], [1.249, 9.126, 15.814], [8.118, 4.846, 19.186], [4.75, 9.666, 21.501], [4.742, 1.695, 21.697], [8.245, 6.14, 17.546], [8.245, 8.419, 23.084], [6.491, 5.831, 21.984], [8.894, 3.147, 16.648], [0.945, 3.607, 15.112], [2.991, 0.582, 21.98], [6.482, 4.464, 23.46], [1.248, 9.667, 21.496], [2.683, 8.387, 18.465], [4.738, 3.17, 23.085], [6.464, 5.592, 19.943], [9.934, 5.532, 19.842], [6.593, 7.435, 17.139], [8.233, 4.418, 21.502], [6.496, 7.272, 23.511], [1.239, 4.417, 21.5], [2.976, 6.662, 17.329], [9.984, 4.464, 23.456], [2.987, 4.467, 23.457], [-0.05, 1.154, 16.024], [5.692, 9.346, 17.09], [9.917, 7.46, 16.972], [10.026, 8.618, 18.844], [6.95, 4.116, 15.803], [8.397, 2.844, 19.15], [4.517, 6.379, 13.905], [3.06, 10.583, 19.901], [8.247, 0.467, 17.831], [1.633, 7.925, 14.013], [6.76, 1.29, 13.023], [9.41, 5.947, 13.698], [8.114, 6.755, 12.864], [3.342, 4.558, 17.469], [10.284, 6.862, 14.861], [3.8, 3.873, 14.462], [4.777, 9.229, 19.234], [2.848, 6.531, 15.374], [1.727, 7.63, 9.947], [0.841, 3.172, 18.311], [4.836, 2.732, 19.224], [1.464, 0.272, 16.265]]}, "notes_on_the_results": {"known_limit": "Where our DFT code holds a lanthanide's 4f shell in the core, it uses pslibrary's PAW files with an added f projector. That projector was set by agreement with VASP, so a repeat in VASP isn't wholly independent. "}, "run_times": ["melt and quench of 2 cells with the learned potential PET-MAD, 64 runs (165 atoms): 2,125 to 6,753 s each on 4 vCPUs (AMD EPYC, Intel Xeon).", "r²SCAN relaxation in our DFT code, 128 runs (165 atoms): 125 to 867 s each on 16 vCPUs (AMD EPYC, Intel Xeon).", "HSE06 single point in our DFT code, 4 runs (165 atoms): 452 to 1,089 s each on 16 vCPUs (AMD EPYC, Intel Xeon)."]}